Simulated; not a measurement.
{"formula": "Cu2Au3In", "space_group": "Cmmm", "property": "Mössbauer parameters", "of": {"nucleus": "197Au"}, "method": {"name": "r²SCAN", "program": "dft", "known_error": "Those of linear gold(I) were 11 to 38% too small, and those of square-planar gold(III) up to 1.9 mm/s off, most of all where the measured one is near zero."}, "notes": ["Spin–orbit coupling is left out, which can move the gradients at and beside Au and In. In our tests it moved some heavy elements' by next to nothing, and Bi's in Bi₂Se₃ by over half.", "Where the asymmetry is near 1, the signs and Vzz's axis say little."], "caution": "Some of these results are doubtful; see the notes after them.", "values": {"sites": {"Au1": {"isomer_shift_mm_per_s": null, "quadrupole_splitting_mm_per_s": -0.4, "Vzz_1e21_V_per_m2": -3.68, "asymmetry": 0.35, "Vzz_axis": "along a"}, "Au2": {"isomer_shift_mm_per_s": null, "quadrupole_splitting_mm_per_s": 0.58, "Vzz_1e21_V_per_m2": 4.9, "asymmetry": 0.88, "Vzz_axis": "at 24° to its shortest bond (to Cu)"}}}, "structure": {"cell": {"a": 4.329, "b": 13.01, "c": 6.898}, "sites": [["Cu", "2a", 0, 0, 0], ["Cu", "2d", 0, 0, 0.5], ["Cu", "4i", 0, 0.3268, 0], ["Au", "4l", 0, 0.5, 0.218], ["Au", "8n", 0, 0.1619, 0.2305], ["In", "4j", 0, 0.344, 0.5]], "relaxed_in": "r²SCAN", "starting_structure": "a calculated one from the Alexandria database"}, "ground_state": {"method": "r²SCAN", "program": "dft", "energy_above_hull_meV_per_atom": 46, "magnetic_order": "none"}, "notes_on_the_results": {"notes": ["The parameters are for atoms at rest. Velocities are for the γ ray of 77.3 keV. The splitting has the sign of eQVzz, for the ground level's tabulated quadrupole moment Q of +547 mb (Stone, IAEA, INDC(NDS)-0833, 2021). A site's number counts its element's sites in the structure's order.", "At Au1 the isomer shift comes out as +1.39 mm/s.", "At Au1, a coarser mesh of k-points changes the quadrupole splitting by 0.04 mm/s.", "At Au2 the isomer shift comes out as +1.63 mm/s.", "At Au2, a coarser mesh of k-points changes the quadrupole splitting by 0.04 mm/s.", "By Löwdin's projections in the DFT code, Au1's d orbitals hold 9.74 electrons, and dxy + dx²−y² − (dxz + dyz)/2 − dz² is −0.03, with z along the axis of Vzz; Au2's d orbitals hold 9.73 electrons, and dxy + dx²−y² − (dxz + dyz)/2 − dz² is +0.01, with z along the axis of Vzz. These counts move charge from anions to cations, so they compare only between sites with like neighbours, and to about 0.03 electron. A positive imbalance makes Vzz more positive, but uneven p orbitals, which aren't counted, often outweigh it.", "The isomer shift is against a source in Pt, from the density at the nucleus by a straight line that is fitted to the measured shifts of 12 sites. It misses those by nearly a fifth of their range, so the shift isn't given as a value."]}, "run_times": {"this_property": ["r²SCAN single point with electric field gradients (12 atoms, 960 k-points): 70 s on 4 vCPUs (Intel Xeon).", "r²SCAN single point with electric field gradients on a coarser k-mesh as a check (12 atoms, 480 k-points): 87 s on 4 vCPUs (Intel Xeon).", "r²SCAN single point (12 atoms, 480 k-points): 18 s on 16 vCPUs (AMD EPYC).", "Together these used 15 vCPU-minutes."]}}